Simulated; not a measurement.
{"formula": "CaNi2Ga3", "space_group": "Cmcm", "property": "orbital make-up of the electronic states", "method": {"name": "r²SCAN, with Löwdin's projections of the states", "program": "our DFT code", "known_error": "In our tests on 61 crystals, our DFT code and VASP agreed within 0.05 eV on a centre and 1 point on a share nine times in ten, but another choice of orbitals often changes a share by 10 to 60% of itself, and typically moves a centre by 0.1 eV, or by 0.3 for an early metal's d and 0.7 for a metal's p."}, "notes": ["Our DFT code projects the states on free atoms' orbitals, made orthogonal by Löwdin's method, and our own script averages over energy, so counts and shares are approximate.", "A shell's centre is the mean energy of the middle 80% of its filled states, over all its element's atoms, and its marks are the means around their 10% and 90% points. Its count includes its share of the bonds, so a formally empty shell has one too.", "Energies are from the Fermi level, and states are counted down to −12 eV, or −17 for Ga 4s and Ga 4p. A shell may have gaps between its marks, so its centre is a mean and needn't be a level. Weight in a distant band can pull a mark far out, and the centre too.", "Densities of states are of both spins, and are converged to about 5%, except beside narrow peaks and in dips. Those at the Fermi level are averaged over about 0.1 eV, so beside a steep edge they take in its tail.", "The rest of the states lies in shells that aren't named, such as most elements' outer s, or in no orbital, as between the atoms. Most metals' empty p shells aren't projected on, so their neighbours' counts and shares take in part of that weight.", "The empty d shell of Ca is projected on for the shares, and not for the counts.", "The d shell of Ca is wide enough to take in part of the neighbours' states, so its weight at the Fermi level can be too high."], "structure": {"cell": {"a": 9.785, "b": 7.78, "c": 5.091}, "sites": [["Ca", "4c", 0, 0.1585, 0.25], ["Ni", "8e", 0.2921, 0, 0], ["Ga", "4c", 0, 0.5557, 0.25], ["Ga", "8g", 0.1903, 0.7785, 0.25]], "relaxed_in": "r²SCAN", "starting_structure": "a calculated one from the Materials Project"}, "values": {"filled_shells": {"Ni 3d": {"electrons_per_atom": 8.9, "centre_eV": -2.11, "lower_mark_eV": -3.5, "upper_mark_eV": -1.0}, "Ga 4s": {"electrons_per_atom": 1.2, "centre_eV": -6.97, "lower_mark_eV": -9.9, "upper_mark_eV": -2.8}, "Ga 4p": {"electrons_per_atom": 2.5, "centre_eV": -3.45, "lower_mark_eV": -7.8, "upper_mark_eV": -0.7}}, "states_at_the_fermi_level_per_eV_per_atom": 0.48, "mean_states_per_eV_per_atom_in_ranges_from_the_fermi_level": {"−1.5 to 0 eV": 0.74, "−0.3 to 0 eV": 0.49, "0 to 0.3 eV": 0.41, "0 to 1.5 eV": 0.31}, "shares_at_the_fermi_level_percent": {"Ni 3d": 39, "Ga 4p": 37, "Ca 3d": 14, "Ga 4s": 4, "the rest": 6}, "states_at_the_fermi_level_per_eV_per_atom_of_its_element": {"Ca 3d": 0.41, "Ni 3d": 0.57, "Ga 4s": 0.037, "Ga 4p": 0.36}}, "ground_state": {"method": "r²SCAN", "program": "our DFT code", "energy_above_hull_meV_per_atom": 0, "magnetic_order": "none"}, "notes_on_the_results": {"notes": ["Within 1.5 eV of the Fermi level the density of states, per eV and atom and averaged over about 0.1 eV, is highest (1.46) at −1.40 eV. It stays above half of that from −2.53 to −1.02 eV. Within 1.5 eV of the Fermi level it is lowest (0.18) at +1.10 eV."]}, "run_times": {"this_property": ["Our DFT code, r²SCAN single point with density of states, 2 runs (12 atoms, 252 k-points, 1,573-point k-mesh for the density of states): 24 to 29 s each on 16 vCPUs.", "Of these, the runs added for the analysis of the shells (methods run: r²SCAN) used 6.4 vCPU-minutes.", "Of these, the runs added for the analysis of the Fermi level (methods run: r²SCAN) used 7.7 vCPU-minutes.", "A calculation may also rest on runs that weren't added for it."]}}